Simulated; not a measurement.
{"formula": "Li2CaSiO4", "space_group": "I-42m", "property": "phonon spectrum", "method": {"name": "harmonic phonons by finite displacements in r²SCAN", "program": "The DFT code for the forces and phonopy 4.13 for the interpolation, with our own scripts for the force constants and sums", "known_error": "In our tests of r²SCAN on insulators without moments, the highest optical frequency at Γ, without any longitudinal shift, was typically 1.3% from the measured one (91 crystals) and the entropy at 298 K 1.2% (62), with nine in ten within about 6 and 4%, but one soft polar mode was 30% too low."}, "notes": ["The force constants are from frozen waves at 10 distinct wavevectors, on a superlattice that is at least 12 Å across.", "The LO–TO splitting is from Born charges and ε∞ found by perturbation theory with r²SCAN.", "The optical frequencies at Γ are without the shift of the longitudinal modes.", "The sums over the modes are given whether or not the crystal survives to each temperature, and leave out anharmonicity and thermal expansion.", "An instability between the calculated wavevectors could be missed, as could a weak one to a uniform strain.", "The Debye temperature is that of a Debye spectrum with the same mean frequency, and can lie far from the usual one, which rests on the sound waves.", "The dispersion's lines are in the reciprocal axes of the conventional cell, and run from Γ up to the wave that doubles the primitive cell. A point with * is interpolated, which is least sure for the lowest branches, and can make a real mode imaginary. At ζ = 0 the longitudinal modes have their shift for that direction.", "Wavevectors q are in the reciprocal axes of the conventional cell.", "The remaining notes are on the crystal's structure and ground state.", "The gap in r²SCAN is typically 20 to 30% too narrow, by our tests."], "values": {"has_imaginary_modes": false, "highest_frequency_cm-1": 1003, "optical_frequencies_at_gamma_cm-1": [194, 252, 252, 278, 278, 361, 367, 376, 419, 438, 469, 469, 493, 493, 528, 536, 536, 816, 872, 889, 889], "highest_longitudinal_frequency_at_gamma_cm-1": 1003, "frequencies_at_zone_boundary_cm-1": {"q = (0, 0, 1)": [111, 111, 154, 200, 229, 229, 230, 276, 276, 347, 391, 397, 397, 503, 506, 506, 510, 540, 587, 587, 847, 920, 920, 937], "q = (1/2, 1/2, 0)": [139, 148, 154, 192, 200, 252, 263, 272, 291, 354, 368, 370, 440, 441, 492, 520, 522, 550, 566, 595, 832, 899, 920, 934], "q = (1/2, 0, 1/2)": [143, 154, 172, 194, 207, 214, 259, 279, 320, 358, 401, 413, 431, 434, 490, 490, 501, 542, 580, 591, 832, 881, 914, 962]}, "dispersion_cm-1": {"(ζ, 0, 0)": {"ζ = 0": [0, 0, 0, 194, 252, 278, 278, 310, 361, 367, 376, 419, 438, 469, 470, 493, 507, 528, 536, 618, 816, 872, 889, 1002], "ζ = 1/4*": [70, 74, 142, 184, 247, 260, 272, 282, 338, 366, 374, 419, 431, 467, 472, 497, 522, 523, 545, 613, 821, 876, 896, 992], "ζ = 1/2": [119, 139, 173, 203, 229, 231, 256, 257, 292, 372, 376, 416, 433, 457, 475, 497, 528, 532, 560, 604, 833, 891, 910, 968], "ζ = 3/4*": [118, 150, 153, 209, 210, 213, 238, 277, 277, 367, 376, 408, 430, 463, 489, 504, 529, 531, 577, 596, 843, 911, 928, 937], "ζ = 1": [111, 111, 154, 200, 229, 229, 230, 276, 276, 347, 391, 397, 397, 503, 506, 506, 510, 540, 587, 587, 847, 920, 920, 937]}, "(ζ, ζ, 0)": {"ζ = 0": [0, 0, 0, 194, 252, 278, 278, 310, 361, 367, 376, 419, 438, 469, 470, 493, 507, 528, 536, 618, 816, 872, 889, 1002], "ζ = 1/8*": [58, 64, 94, 190, 246, 265, 284, 292, 351, 364, 374, 418, 431, 465, 477, 499, 500, 540, 542, 614, 819, 874, 891, 997], "ζ = 1/4": [110, 123, 165, 192, 211, 245, 256, 298, 314, 367, 369, 401, 434, 454, 487, 498, 511, 550, 557, 604, 825, 883, 894, 981], "ζ = 3/8*": [142, 152, 174, 185, 188, 251, 254, 278, 296, 358, 371, 379, 439, 445, 491, 510, 518, 558, 561, 596, 830, 897, 900, 956], "ζ = 1/2": [139, 148, 154, 192, 200, 252, 263, 272, 291, 354, 368, 370, 440, 441, 492, 520, 522, 550, 566, 595, 832, 899, 920, 934]}, "(0, 0, ζ)": {"ζ = 0": [0, 0, 0, 252, 252, 271, 278, 278, 361, 367, 419, 438, 450, 469, 469, 493, 493, 536, 536, 574, 816, 889, 889, 962], "ζ = 1/4*": [62, 62, 76, 240, 240, 260, 280, 280, 333, 360, 420, 454, 458, 459, 459, 494, 494, 547, 547, 569, 820, 893, 893, 959], "ζ = 1/2": [112, 112, 135, 217, 217, 238, 276, 280, 280, 353, 409, 435, 435, 480, 480, 499, 499, 557, 567, 567, 831, 903, 903, 950], "ζ = 3/4*": [122, 122, 158, 217, 217, 223, 227, 278, 278, 348, 397, 410, 410, 497, 502, 504, 504, 545, 582, 582, 842, 915, 915, 941], "ζ = 1": [111, 111, 154, 200, 229, 229, 230, 276, 276, 347, 391, 397, 397, 503, 506, 506, 510, 540, 587, 587, 847, 920, 920, 937]}}, "density_of_states": {"bin_width_cm-1": 100, "percent_of_modes": [1, 15, 20, 10, 18, 19, 1, 0, 8, 9, 0]}, "mean_frequency_cm-1": 447, "mean_frequency_by_element_cm-1": {"Li": 449, "Ca": 209, "Si": 587, "O": 471}, "debye_temperature_of_the_mean_frequency_K": 858, "widest_gap_cm-1": 198, "branch_groups": [{"branches": 20, "range_cm-1": [0, 618], "kinetic_energy_percent": {"O": 47, "Li": 30, "Ca": 15}}, {"branches": 1, "range_cm-1": [816, 847], "kinetic_energy_percent": {"O": 96}}, {"branches": 3, "range_cm-1": [872, 1003], "kinetic_energy_percent": {"O": 56, "Si": 43}}], "zero_point_energy_meV_per_atom": 83.2, "vibrational_free_energy_meV_per_atom": {"50 K": 83, "100 K": 82, "200 K": 77, "298 K": 65, "600 K": -5, "1000 K": -150}, "vibrational_entropy_J_per_K_mol_atoms": {"50 K": 0.4, "100 K": 2.6, "200 K": 8.7, "298 K": 14.7, "600 K": 28.7, "1000 K": 40.5}, "isochoric_heat_capacity_J_per_K_mol_atoms": {"50 K": 1.3, "100 K": 5.4, "200 K": 12.7, "298 K": 17.1, "600 K": 22.3, "1000 K": 23.9}, "isochoric_specific_heat_at_298_K_J_per_g_K": 0.936, "mean_on_site_force_constant_N_per_m": {"Li": 88, "Ca": 126, "Si": 734, "O": 271}, "rms_displacement_along_one_axis_at_298_K_Å": {"Li": 0.1, "Ca": 0.084, "Si": 0.063, "O": 0.083}, "rms_displacement_along_one_axis_at_0_K_Å": {"Li": 0.078, "Ca": 0.049, "Si": 0.041, "O": 0.056}, "rms_displacement_by_axis_at_298_K_Å": {"Li": {"c": 0.111, "perpendicular to c": 0.093}, "Ca": {"c": 0.096, "perpendicular to c": 0.077}, "Si": {"c": 0.069, "perpendicular to c": 0.06}, "O": {"c": 0.093, "perpendicular to c": 0.077}}}, "structure": {"cell": {"a": 5.029, "c": 6.459}, "sites": [["Li", "4d", 0, 0.5, 0.25], ["Ca", "2a", 0, 0, 0], ["Si", "2b", 0, 0, 0.5], ["O", "8i", 0.1905, 0.1905, 0.3571]], "relaxed_in": "r²SCAN", "starting_structure": "a measured one from the Crystallography Open Database"}, "ground_state": {"method": "r²SCAN", "program": "dft", "energy_above_hull_meV_per_atom": 0, "magnetic_order": "none"}, "notes_on_the_results": {"notes": ["The zone's boundary is listed only where a wave doubles the cell. The softest mode there has 57% of its kinetic energy on O and 37% on Ca."]}, "run_times": {"this_property": ["r²SCAN single point, 35 runs: from 7 s (8 atoms, 128 k-points) to 20 s (16 atoms, 64 k-points) on 4 vCPUs (AMD EPYC), summing to 8.0 min.", "r²SCAN single point, 43 runs (32 atoms, 32 k-points): 6 to 14 s each on 16 vCPUs (AMD EPYC), summing to 7.0 min.", "r²SCAN DFPT permittivity and Born charges with their ground state (8 atoms, 5×5×5 k-mesh, further k-points of its own for the field's response): 11 s on 4 vCPUs (Intel Xeon Platinum 8259CL).", "phonopy, phonon spectrum and thermal properties from given force constants (8 atoms): 4 s on 4 vCPUs (Intel Xeon).", "phonopy, phonon density of states from given force constants (8 atoms): 2 s on 4 vCPUs (Intel Xeon).", "phonopy, phonon dispersion from given force constants (8 atoms): 2 s on 4 vCPUs (Intel Xeon).", "Together these used 2.4 vCPU-hours."]}}